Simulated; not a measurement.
{"material": "amorphous SiO₂/largely crystalline HfO₂ with an oxide layer of 50% Sc and 50% W", "family": "dipole layers between amorphous silica and largely crystalline hafnia", "design": {"dopant": "W", "codopant": "Sc", "share": 50}, "added_cations_1e14_per_cm2": {"Sc": 3.63, "W": 3.63}, "method": "Learned potentials made this structure. NEP89 quenched the two films, and PET-MAD relaxed them, and then, with every mass set to 25 u, melted the middle of the stack at 5000 K, held it at 3200 K for 4.5 ps, cooled it to 1400 K in 9 ps and then to 100 K, and relaxed it. r²SCAN at 500 eV (PAW, Γ point, dipole correction) then relaxed it for up to 12 steps, towards 0.12 eV/Å. Atoms tagged 0 stayed where the potentials put them, and those tagged 2 moved as one body. The undoped stacks' and crystalline oxides' values were calculated beforehand in the DFT code, with the same PAW files. A threshold shift is the vacuum step of a blank, which is the same stack with a layer of HfO₂, less this stack's.", "check_against_measurements": "This method missed its check: for six elements, differences between mean shifts were 0.32 V off, where 0.25 was allowed and predicting no change gives 0.44. That supports a large change's direction, and not its size. The other quantities are unchecked. Measured with Sc alone, in other stacks: −0.05 V for a whole film of its oxide, with fixed charge taken out (Adachi et al., ECS Transactions 11(4), 157, 2007). No measured shift was compared for W.", "limits": "There is no silicon channel, gate metal or fixed charge, and the layer was put at the interface by hand. The potentials have no explicit long-range electrostatics. PET-MAD's energies favour large dipoles more than r²SCAN's do, so it probably exaggerates differences between layers. The slab's free faces can set its gap. The melt's height is fixed by an assumed volume for each oxide, which the added thickness mostly repeats.", "note": "This is one small glass. Its step scatters from glass to glass by 0.6 to 1.2 V, depending on the layer, so only the mean of many is a prediction. A state's shares are as the DFT code divides it among the atoms, and another division would give other shares.", "zero_of_the_shifts": "The blank only adds HfO₂ to HfO₂, which should shift nothing, yet its vacuum step lies 0.26 ± 0.05 V from that of the stack with no layer, for an unknown cause. So the zero of these shifts is unsure by about that much, and those from the blank were mostly more negative than the measured ones. This layer's mean shift is negative from the blank and positive from the stack with no layer, so the calculation doesn't show which way it moves a threshold.", "threshold_shift_of_all_cells_V": {"mean": -0.121, "standard_error": 0.074, "cells": 128, "mean_from_the_stack_with_no_layer": 0.144}, "r2SCAN": {"vacuum_step_hafnia_less_silica_eV": -0.567, "slab_gap_eV": 1.928, "highest_filled_state_shares": {"Si": 0.0, "O": 0.94, "Hf": 0.06, "W": 0.0, "Sc": 0.0}, "lowest_empty_state_shares": {"Si": 0.0, "O": 0.37, "Hf": 0.04, "W": 0.57, "Sc": 0.01}, "threshold_shift_V": -0.594, "largest_force_left_eV_per_angstrom": 0.097, "dopants": {"Sc": {"effective_coordination_number": 4.24, "oxygen_bond_angstrom": 2.053, "share_of_its_oxygens_on_Si": 0.56, "share_of_its_oxygens_on_Hf": 0.39}, "W": {"effective_coordination_number": 4.23, "oxygen_bond_angstrom": 1.812, "share_of_its_oxygens_on_Si": 0.12, "share_of_its_oxygens_on_Hf": 0.5}}, "Si_O_Si_bridges": 41, "oxygens_on_one_Si": 14, "O_O_bonds": 0}, "structure_from_the_learned_potentials": {"cell_angstrom": [10.5, 10.5, 30.0], "elements": "Si Si O O Si O Si O Si Si O O O O O O Si O O Si O O Si O O O O O Si O O O O Si O O Si Si O O Si O Si Si O O Si Si O O O O O O Si O O O O O O O Si O O Si O Si Si O O Si O O O O O O Hf O Hf O O O Hf O O O O O O O Hf O O Hf O O O Hf O Hf Hf Hf Hf O Hf O Hf Hf O Hf O O O O O Hf O O Hf Hf O O Hf Hf O O O O O O O O O Hf Hf O O O Hf O Hf Hf O O O O O W O O O O O Sc Sc O W W O Sc O O W O O O Sc O", "tags": "01010000111000011101111001001111111001100001110001010110001110011110111022211112211121111122122211112122122121122121211221212111121112221121111211111111111111111111111111", "positions_angstrom": [[4.026, 0.804, 6.098], [8.379, 4.262, 13.272], [7.85, 9.579, 5.252], [7.551, 6.714, 10.117], [6.425, 9.243, 6.01], [7.815, 1.216, 8.466], [9.622, 6.257, 5.927], [5.628, 2.714, 8.745], [4.065, 8.327, 9.924], [2.702, 2.658, 10.569], [0.68, 6.052, 11.675], [0.784, 2.546, 5.407], [5.471, 4.987, 5.458], [0.204, 5.222, 5.227], [9.85, 6.064, 7.546], [5.355, 7.749, 9.171], [6.717, 1.793, 9.543], [1.216, 10.392, 9.618], [6.724, 6.075, 7.519], [6.353, 6.471, 9.034], [10.34, 4.5, 9.723], [3.646, 3.887, 10.189], [0.262, 4.569, 11.278], [9.876, 7.841, 5.58], [8.093, 5.905, 5.418], [4.155, 9.485, 11.02], [2.8, 4.302, 5.346], [1.184, 4.244, 7.42], [7.08, 6.62, 11.682], [5.714, 0.572, 9.991], [1.811, 6.062, 8.796], [2.299, 2.052, 9.146], [7.88, 2.774, 13.806], [4.739, 4.025, 9.016], [5.651, 5.171, 9.639], [3.598, 0.368, 7.631], [8.024, 10.09, 8.375], [1.9, 7.49, 9.456], [3.009, 7.275, 10.697], [4.524, 2.376, 5.942], [1.084, 0.961, 5.71], [5.212, 10.276, 5.626], [9.383, 9.387, 5.822], [8.169, 8.648, 13.79], [9.707, 3.968, 12.36], [3.491, 1.534, 11.426], [1.238, 4.073, 5.808], [2.177, 0.593, 8.42], [4.113, 4.438, 7.599], [5.631, 0.609, 12.62], [6.049, 7.687, 5.611], [2.931, 8.558, 8.731], [2.629, 0.649, 5.229], [8.862, 9.745, 9.81], [4.756, 0.463, 11.31], [6.734, 9.429, 7.612], [9.28, 9.691, 7.427], [1.032, 0.646, 7.298], [7.46, 2.274, 10.871], [1.504, 3.368, 11.55], [0.38, 7.993, 9.462], [10.432, 10.447, 5.129], [4.257, 4.004, 6.041], [8.449, 10.162, 13.363], [7.385, 5.172, 12.356], [10.475, 9.431, 10.149], [0.234, 9.157, 11.72], [0.467, 5.274, 8.44], [4.613, 3.71, 16.105], [7.597, 7.887, 12.467], [9.181, 1.418, 15.893], [6.55, 6.152, 5.925], [5.466, 9.74, 24.06], [7.931, 8.321, 22.717], [2.916, 9.864, 24.173], [1.279, 9.449, 17.755], [7.97, 9.182, 18.049], [0.229, 1.284, 22.081], [0.937, 5.263, 18.884], [10.439, 9.892, 24.216], [9.767, 1.317, 23.863], [3.351, 4.994, 12.647], [0.225, 8.119, 22.18], [4.295, 2.432, 16.987], [9.534, 4.655, 23.73], [7.584, 2.372, 20.163], [10.169, 7.125, 19.081], [2.691, 0.984, 18.961], [2.865, 7.803, 13.333], [0.254, 4.744, 22.191], [3.027, 6.522, 24.1], [7.955, 4.469, 22.546], [4.467, 1.526, 18.687], [0.531, 2.98, 24.009], [8.4, 6.347, 24.191], [6.687, 9.926, 22.49], [8.684, 5.129, 14.619], [8.606, 6.65, 16.798], [5.302, 4.971, 22.008], [0.971, 1.35, 19.838], [5.495, 1.265, 22.254], [5.312, 8.464, 19.802], [4.17, 8.204, 23.611], [1.86, 2.976, 22.484], [7.79, 0.565, 19.228], [2.683, 8.231, 22.197], [1.572, 9.927, 22.566], [7.379, 5.179, 18.492], [4.222, 1.017, 23.864], [1.433, 8.249, 19.462], [7.595, 6.466, 20.645], [9.592, 7.996, 23.768], [0.34, 6.407, 24.072], [5.341, 8.251, 21.858], [2.761, 4.769, 22.256], [7.031, 1.644, 17.588], [5.748, 1.708, 24.871], [3.807, 4.593, 20.389], [6.186, 3.446, 15.574], [8.618, 2.927, 24.572], [6.896, 6.296, 22.673], [8.021, 4.29, 20.184], [8.006, 0.837, 23.142], [1.822, 3.18, 20.431], [4.29, 4.904, 23.765], [3.906, 6.534, 17.895], [6.965, 9.73, 20.502], [1.318, 9.939, 20.527], [1.798, 6.353, 20.386], [3.447, 2.981, 23.934], [7.229, 8.461, 15.096], [4.681, 6.28, 19.746], [2.414, 10.372, 15.39], [5.519, 6.733, 24.047], [2.7, 1.113, 22.342], [1.654, 6.431, 22.502], [1.982, 3.957, 13.77], [9.826, 4.285, 19.542], [5.979, 4.26, 24.551], [2.916, 4.756, 18.529], [10.106, 6.392, 15.464], [4.806, 3.021, 19.907], [8.201, 7.221, 18.732], [6.808, 2.774, 23.632], [4.983, 5.149, 16.802], [0.641, 2.298, 17.821], [8.518, 3.577, 16.678], [1.079, 7.905, 15.309], [3.898, 8.25, 16.512], [4.104, 6.579, 12.941], [5.464, 10.247, 18.546], [0.276, 4.771, 16.818], [1.018, 5.51, 14.276], [9.547, 7.732, 14.013], [0.739, 2.793, 14.942], [0.82, 7.695, 12.854], [7.49, 1.154, 12.549], [6.507, 0.539, 15.329], [2.197, 8.939, 16.289], [7.4, 1.94, 15.852], [9.686, 0.68, 19.288], [7.198, 5.178, 16.539], [3.447, 8.426, 19.246], [5.442, 6.865, 11.696], [10.296, 2.971, 16.463], [1.882, 6.9, 17.747], [3.465, 3.806, 14.998], [5.033, 6.36, 14.362], [6.397, 9.135, 16.73], [5.998, 7.567, 18.05]]}, "structure_after_r2SCAN": {"cell_angstrom": [10.5, 10.5, 30.0], "elements": "Si Si O O Si O Si O Si Si O O O O O O Si O O Si O O Si O O O O O Si O O O O Si O O Si Si O O Si O Si Si O O Si Si O O O O O O Si O O O O O O O Si O O Si O Si Si O O Si O O O O O O Hf O Hf O O O Hf O O O O O O O Hf O O Hf O O O Hf O Hf Hf Hf Hf O Hf O Hf Hf O Hf O O O O O Hf O O Hf Hf O O Hf Hf O O O O O O O O O Hf Hf O O O Hf O Hf Hf O O O O O W O O O O O Sc Sc O W W O Sc O O W O O O Sc O", "tags": "01010000111000011101111001001111111001100001110001010110001110011110111022211112211121111122122211112122122121122121211221212111121112221121111211111111111111111111111111", "positions_angstrom": [[4.026, 0.804, 6.098], [8.462, 4.426, 13.34], [7.85, 9.579, 5.252], [7.564, 6.764, 10.124], [6.425, 9.243, 6.01], [7.815, 1.216, 8.466], [9.622, 6.257, 5.927], [5.628, 2.714, 8.745], [4.079, 8.347, 9.879], [2.72, 2.672, 10.582], [0.764, 6.09, 11.704], [0.784, 2.546, 5.407], [5.471, 4.987, 5.458], [0.204, 5.222, 5.227], [9.85, 6.064, 7.546], [5.362, 7.756, 9.132], [6.724, 1.799, 9.549], [1.223, 10.378, 9.605], [6.724, 6.075, 7.519], [6.371, 6.481, 9.039], [10.364, 4.533, 9.753], [3.656, 3.899, 10.18], [0.32, 4.617, 11.301], [9.876, 7.841, 5.58], [8.093, 5.905, 5.418], [4.159, 9.504, 10.98], [2.8, 4.302, 5.346], [1.184, 4.244, 7.42], [7.134, 6.737, 11.704], [5.732, 0.573, 9.986], [1.813, 6.067, 8.791], [2.292, 2.047, 9.169], [7.932, 2.956, 13.875], [4.755, 4.036, 9.014], [5.669, 5.182, 9.646], [3.598, 0.368, 7.631], [8.024, 10.09, 8.375], [1.913, 7.488, 9.462], [3.054, 7.284, 10.675], [4.524, 2.376, 5.942], [1.084, 0.961, 5.71], [5.212, 10.276, 5.626], [9.383, 9.387, 5.822], [8.217, 8.787, 13.818], [9.764, 4.071, 12.408], [3.532, 1.556, 11.423], [1.238, 4.073, 5.808], [2.177, 0.593, 8.42], [4.113, 4.438, 7.599], [5.643, 0.594, 12.624], [6.049, 7.687, 5.611], [2.926, 8.555, 8.704], [2.629, 0.649, 5.229], [8.858, 9.731, 9.8], [4.777, 0.469, 11.305], [6.734, 9.429, 7.612], [9.28, 9.691, 7.427], [1.032, 0.646, 7.298], [7.438, 2.291, 10.892], [1.558, 3.427, 11.58], [0.392, 7.985, 9.51], [10.432, 10.447, 5.129], [4.257, 4.004, 6.041], [8.48, 10.299, 13.368], [7.448, 5.306, 12.411], [10.471, 9.442, 10.148], [0.219, 9.214, 11.724], [0.467, 5.274, 8.44], [4.704, 3.964, 16.15], [7.677, 7.994, 12.492], [9.302, 1.658, 15.964], [6.55, 6.152, 5.925], [5.566, 9.985, 24.156], [8.031, 8.566, 22.814], [3.016, 10.108, 24.27], [1.363, 9.688, 17.886], [8.081, 9.405, 18.107], [0.335, 1.529, 22.18], [1.029, 5.515, 18.988], [10.539, 10.136, 24.312], [9.868, 1.562, 23.96], [3.417, 5.171, 12.638], [0.321, 8.359, 22.271], [4.362, 2.712, 17.062], [9.634, 4.899, 23.827], [7.696, 2.61, 20.216], [10.286, 7.352, 19.17], [2.84, 1.225, 19.065], [2.863, 7.992, 13.275], [0.346, 4.991, 22.285], [3.127, 6.766, 24.197], [8.056, 4.714, 22.643], [4.598, 1.781, 18.744], [0.631, 3.225, 24.106], [8.5, 6.591, 24.287], [6.787, 10.17, 22.586], [8.821, 5.311, 14.657], [8.71, 6.862, 16.875], [5.409, 5.205, 22.103], [1.098, 1.582, 19.917], [5.595, 1.51, 22.351], [5.433, 8.696, 19.893], [4.271, 8.448, 23.708], [1.96, 3.221, 22.58], [7.905, 0.8, 19.3], [2.783, 8.475, 22.294], [1.672, 10.172, 22.663], [7.47, 5.407, 18.59], [4.322, 1.262, 23.96], [1.558, 8.494, 19.578], [7.698, 6.722, 20.729], [9.693, 8.241, 23.864], [0.44, 6.651, 24.168], [5.436, 8.504, 21.949], [2.861, 5.013, 22.353], [7.111, 1.866, 17.648], [5.848, 1.952, 24.968], [3.914, 4.842, 20.484], [6.284, 3.683, 15.658], [8.718, 3.171, 24.668], [6.997, 6.54, 22.77], [8.11, 4.53, 20.288], [8.106, 1.081, 23.239], [1.914, 3.422, 20.521], [4.39, 5.149, 23.862], [4.012, 6.778, 17.987], [7.072, 9.982, 20.586], [1.442, 10.187, 20.628], [1.909, 6.586, 20.484], [3.547, 3.226, 24.031], [7.284, 8.629, 15.136], [4.8, 6.52, 19.833], [2.487, 10.574, 15.517], [5.619, 6.978, 24.144], [2.801, 1.357, 22.439], [1.754, 6.676, 22.599], [2.066, 4.187, 13.808], [9.906, 4.531, 19.627], [6.079, 4.504, 24.648], [3.018, 5.017, 18.625], [10.2, 6.611, 15.542], [4.913, 3.28, 19.97], [8.322, 7.455, 18.809], [6.908, 3.019, 23.729], [5.068, 5.405, 16.844], [0.75, 2.519, 17.907], [8.628, 3.813, 16.753], [1.134, 8.125, 15.42], [3.98, 8.467, 16.599], [4.129, 6.783, 12.918], [5.576, 10.474, 18.602], [0.388, 5.008, 16.91], [1.128, 5.748, 14.337], [9.61, 7.904, 14.065], [0.855, 3.044, 15.022], [0.839, 7.788, 12.866], [7.462, 1.29, 12.648], [6.651, 0.792, 15.341], [2.265, 9.142, 16.413], [7.525, 2.187, 15.922], [9.798, 0.901, 19.397], [7.29, 5.406, 16.651], [3.568, 8.651, 19.338], [5.503, 7.012, 11.695], [10.418, 3.213, 16.548], [1.991, 7.164, 17.845], [3.571, 4.057, 15.022], [5.022, 6.608, 14.364], [6.491, 9.353, 16.803], [6.112, 7.799, 18.124]]}, "run_times": ["melt and quench of 2 cells with the learned potential PET-MAD, 64 runs (170 atoms): 4,254 to 5,451 s each on 4 vCPUs (AMD EPYC).", "r²SCAN relaxation, 128 runs (170 atoms): 150 to 1,060 s each on 16 vCPUs (AMD EPYC, Intel Xeon).", "HSE06 single point, 4 runs (170 atoms): 448 to 1,343 s each on 16 vCPUs (AMD EPYC, Intel Xeon)."]}